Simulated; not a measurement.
{"formula": "Ca2Nb2O7", "space_group": "Cmc2_1", "property": "Pockels effect", "method": {"name": "r²SCAN perturbation theory for χ⁽²⁾, the Raman tensors, the Born charges and the vibrations at Γ, in a clamped cell at 0 K and at low optical frequency", "program": "The DFT code, with our own scripts for combining those by Veithen, Gonze and Ghosez's formula", "known_error": "In our tests on ten bulk crystals with gaps over 1.5 eV in r²SCAN, a main entry was typically 16% from the measured one and 0.6 to 1.3 times it, but three or four times off against films of AlN and GaN, and other entries were rougher."}, "notes": ["r is in Voigt's notation, with x, y and z along a, b and c. Symmetry gives the entries that aren't listed, and all change sign in the inverted crystal.", "Each largest value is over all polarisations of the light and directions of the field. The field's sense, which isn't given, is the one that makes r positive, and its parts' signs follow that.", "A field E changes the refractive index n by −n³rE/2.", "The remaining notes are on the crystal's structure and ground state.", "In a wide-gap oxide of Ti, V, Nb, Ta, Mo or W, the gap in r²SCAN is typically 0 to 15% below the measured edge of absorption, by our tests."], "values": {"largest_r_pm_per_V": 16.6, "largest_n3r_pm_per_V": 151, "largest_n3r_over_the_permittivity_along_the_field_pm_per_V": 4.97, "of_the_largest_r": {"light_polarised": "along c", "field": "along c", "electrons_part_pm_per_V": 1.47, "ions_part_pm_per_V": 15.1, "clamped_permittivity_along_the_field": 30.3, "vibrations_that_give_most": [{"frequency_cm-1": 79, "part_pm_per_V": 2.93, "kinetic_energy": "44% on Ca, 30% on O and 26% on Nb"}, {"frequency_cm-1": 193, "part_pm_per_V": 2.92, "kinetic_energy": "46% on O, 42% on Ca and 12% on Nb"}, {"frequency_cm-1": 104, "part_pm_per_V": 1.98, "kinetic_energy": "57% on Ca, 29% on Nb and 14% on O"}]}, "of_the_largest_n3r": {"light_polarised": "at θ = 18° from z and φ = 0° from x", "field": "at θ = 17° from z and φ = 0° from x", "refractive_index": 2.092, "r_pm_per_V": 16.5, "electrons_part_pm_per_V": 1.52, "ions_part_pm_per_V": 15.0, "vibrations_that_give_most": [{"frequency_cm-1": 79, "part_pm_per_V": 2.68, "kinetic_energy": "44% on Ca, 30% on O and 26% on Nb"}, {"frequency_cm-1": 193, "part_pm_per_V": 2.63, "kinetic_energy": "46% on O, 42% on Ca and 12% on Nb"}]}, "r_pm_per_V": {"r33": -16.6, "r51": -8.34, "r13": -7.93, "r23": -5.35, "r42": -1.78}, "electrons_parts_pm_per_V": {"r33": -1.47, "r51": -0.95, "r13": -0.9, "r23": -0.25, "r42": -0.24}, "ions_parts_pm_per_V": {"r33": -15.1, "r51": -7.39, "r13": -7.03, "r23": -5.1, "r42": -1.54}, "refractive_indices_for_light_polarised": {"along a": 2.148, "along b": 2.046, "along c": 2.086}}, "measured": ["Measured on Ca2Nb2O7 (phase not stated): refractive index 2.17 (single crystal, greatest principal value).", "Measured on Ca2Nb2O7 (P21): refractive index 2.17 (single crystal, greatest principal value).", "Measured on Ca2Nb2O7 (P21): refractive index 2.16 (single crystal, middle principal value)."], "structure": {"cell": {"a": 3.879, "b": 26.363, "c": 5.594}, "sites": [["Ca", "4a", 0, 0.0505, 0], ["Ca", "4a", 0, 0.2127, 0.4448], ["Nb", "4a", 0, 0.3388, 0.4875], ["Nb", "4a", 0, 0.4415, 0.0109], ["O", "4a", 0, 0.0452, 0.5534], ["O", "4a", 0, 0.1485, 0.0271], ["O", "4a", 0, 0.2829, 0.6988], ["O", "4a", 0, 0.3007, 0.2139], ["O", "4a", 0, 0.3839, 0.8358], ["O", "4a", 0, 0.4111, 0.339], ["O", "4a", 0, 0.4858, 0.735]], "relaxed_in": "r²SCAN", "starting_structure": "a guess, made by putting other elements into another crystal's structure, and relaxing or resizing it with learned potentials"}, "ground_state": {"method": "r²SCAN", "program": "dft", "energy_above_hull_meV_per_atom": 22, "magnetic_order": "none"}, "notes_on_the_results": {"notes": ["The electrons' response keeps r²SCAN's own gap, which is about 3.5 eV on its k-mesh, though a mesh can miss the band edges. The cell is clamped, as above its acoustic resonances, so the part that a piezoelectric strain adds is left out.", "The ratio of n³r to the clamped permittivity along the field is largest for about the same light and field as r.", "The remaining notes are on the crystal's structure and ground state.", "The crystal lies 22 meV per atom above another structure of this formula, in space group Pna2_1."]}, "run_times": {"this_property": ["r²SCAN DFPT Raman tensors and χ⁽²⁾ with their ground state (22 atoms, 15 k-points, 300-point k-mesh for the density and further k-points of its own for the field's response): 2.4 min on 16 vCPUs (AMD EPYC).", "r²SCAN DFPT Γ-point phonons, permittivity and Born charges with their ground state (22 atoms, 40 k-points, further k-points of its own for the field's response): 76 s on 16 vCPUs (AMD EPYC).", "r²SCAN DFPT Γ-point phonons with their ground state (22 atoms, 160 k-points): 2.4 min on 16 vCPUs (AMD EPYC).", "Together these used 97 vCPU-minutes."]}}